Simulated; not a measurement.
{"formula": "BP", "space_group": "R-3m", "property": "elastic stiffness", "method": {"name": "r²SCAN, from the stresses under strains of about 1% with the atoms relaxed, at 0 K", "program": "dft", "known_error": "In our tests of r²SCAN on semiconductors and insulators without moments, the bulk modulus was typically 6% from the measured one (167 crystals), and the shear modulus 4%, mostly too high (57)."}, "notes": ["The constants are the independent ones, in Voigt's notation, with x along a and y in the plane of a and b.", "The first three moduli are a polycrystal's, as Hill's means of Reuss's and Voigt's bounds, and they give the sound speeds and the Debye temperature. The hydrostatic bulk modulus is a single crystal's, in the limit of zero pressure. The minimum conductivity is Cahill's estimate of what vibrations alone would carry in the same solid fully disordered, at high temperature, and isn't the crystal's.", "An elastically stable crystal can still have unstable vibrations."], "structure": {"cell": {"a": 3.213, "c": 15.731}, "sites": [["B", "6c", 0, 0, 0.0564], ["P", "6c", 0, 0, 0.43]], "relaxed_in": "r²SCAN", "starting_structure": "a calculated one from the Alexandria database"}, "values": {"bulk_modulus_GPa": 167, "shear_modulus_GPa": 169, "young_modulus_GPa": 380, "poisson_ratio": 0.12, "elastically_stable": true, "elastic_constants_GPa": {"C11": 416, "C12": 59.5, "C13": 33.5, "C33": 422, "C44": 152, "C14": -20.0}, "density_g_per_cm3": 2.96, "hydrostatic_bulk_modulus_GPa": 167, "bulk_modulus_bounds_GPa": [167, 167], "shear_modulus_bounds_GPa": [168, 171], "universal_anisotropy_index": 0.12, "bulk_over_shear_modulus": 0.99, "young_moduli_along_x_y_z_GPa": [402, 402, 417], "linear_compressibilities_along_x_y_z_per_TPa": [1.96, 1.96, 2.06], "longitudinal_sound_speed_km_per_s": 11.5, "transverse_sound_speed_km_per_s": 7.57, "mean_sound_speed_km_per_s": 8.29, "debye_temperature_K": 1086, "minimum_lattice_thermal_conductivity_W_per_m_K": 2.9}, "measured": ["Measured on BP (F-43m): Debye temperature 985 K.", "Measured on BP (F-43m): Debye temperature 982 K.", "Measured on BP (F-43m): Poisson's ratio 0.15 (polycrystal, derived from nanoindentation modulus and X-ray bulk modulus).", "Measured on BP (F-43m): Poisson's ratio 0.19.", "Measured on BP (F-43m): Young's modulus 324 GPa.", "Measured on BP (F-43m): Young's modulus 362 GPa (polycrystal, nanoindentation).", "Measured on BP (cubic zinc-blende, F-43m): bulk modulus 179 GPa (single crystal, 300 K, single-crystal synchrotron XRD in diamond anvil cell).", "Measured on BP (F-43m): bulk modulus 172 GPa.", "Measured on BP (F-43m): bulk modulus 173 GPa.", "Measured on BP (sphalerite, F-43m): density 2.9 g/cm³ (low-temperature form).", "Measured on BP (cubic, F-43m): density 2.97 g/cm³.", "Measured on BP (F-43m): shear modulus 136 GPa.", "Measured on BP (F-43m): shear modulus 157 GPa (polycrystal, derived from nanoindentation modulus and X-ray bulk modulus)."], "ground_state": {"method": "r²SCAN", "program": "dft", "energy_above_hull_meV_per_atom": 107, "magnetic_order": "none"}, "notes_on_the_results": {"notes": ["The remaining notes are on the crystal's structure and ground state.", "The crystal lies 107 meV per atom above another structure of this formula, a measured one (COD 9008835) in space group F-43m.", "At its size, the gap in r²SCAN is typically 20 to 40% too narrow, by our tests, and can be under half the real one."]}, "run_times": {"this_property": ["r²SCAN relaxation in a fixed cell for the elastic constants, 4 runs (4 atoms, 1,323 k-points): from 9 s (4 steps) to 11 s (3 steps) on 16 vCPUs (Intel Xeon), summing to 40 s."]}}